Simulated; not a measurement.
{"formula": "C14H12Ag2N8S2", "space_group": "Aea2", "property": "point defect", "of": {"defect": "P on N's site", "site": ["N", "8b", 0.0396, 0.4782, 0.0889]}, "method": {"name": "r²SCAN+rVV10 supercell at one k-point, searched from several starting structures in PBEsol, corrected for its size, and set against HSE06's band edges", "program": "VASP 6.6.1, with our DFT code for the band edges and the permittivity, and pydefect 0.10.1 for the correction"}, "notes": ["An electron that might trap itself beside it wasn't sought. Only the nearest neighbours are listed, so longer bonds may be left out.", "The remaining notes are on the crystal's structure and ground state.", "r²SCAN+rVV10 puts Cu's and Ag's filled d levels too high, so such a compound's gap is typically 0.6 to 1.1 eV too narrow, and can close."], "caution": "Some of these results are doubtful; see the notes after them.", "structure": {"cell": {"a": 12.312, "b": 21.128, "c": 6.595}, "sites": [["Ag", "8b", 0.2194, 0.2375, -0.0183], ["C", "8b", 0.0303, 0.2167, 0.3424], ["C", "8b", 0.0992, 0.4238, 0.6109], ["C", "8b", 0.1241, 0.3623, 0.553], ["C", "8b", 0.1347, 0.496, 0.1491], ["C", "8b", 0.1598, 0.059, 0.7381], ["C", "8b", 0.1953, 0.3853, 0.078], ["C", "8b", 0.2208, 0.4485, 0.1238], ["N", "8b", 0.0396, 0.4782, 0.0889], ["N", "8b", 0.0504, 0.2548, 0.8632], ["N", "8b", 0.1759, 0.4669, 0.6461], ["N", "8b", 0.2277, 0.3428, 0.5415], ["H", "8b", 0.0153, 0.4383, 0.631], ["H", "8b", 0.0614, 0.3282, 0.5173], ["H", "8b", 0.1096, 0.0952, 0.6666], ["H", "8b", 0.1115, 0.3696, 0.0712], ["H", "8b", 0.1421, 0.059, 0.9008], ["H", "8b", 0.2457, 0.0695, 0.7204], ["S", "8b", 0.1403, 0.1741, 0.3028]], "relaxed_in": "r²SCAN+rVV10", "starting_structure": "a measured one from the Crystallography Open Database"}, "values": {"stable_charges": null, "transition_levels": null, "formation_energy_with_fermi_level_at_valence_band_top_eV": null, "formation_energy_with_fermi_level_in_mid_gap_eV": null}, "ground_state": {"method": "r²SCAN+rVV10", "program": "our DFT code", "energy_above_hull_meV_per_atom": 279, "magnetic_order": "none"}, "notes_on_the_results": {"notes": ["Charges from +2 to −2 were calculated, in a supercell of 152 atoms whose images lie 11.1 Å apart. There, at one mean-value k-point, away from Γ, VASP relaxed 17 defect structures with PBEsol, and then, with r²SCAN+rVV10, the best at each charge that the defect held. A relaxation stops, often at its first step in the second functional, once it is predicted to gain under 4 meV more in the first or 8 meV in the second, and that gain is counted. One that runs out of steps may have up to 50 meV left. The size correction (after Kumagai and Oba) uses a static permittivity taken as 4.1 to 5.2 by axis. In our DFT code's perturbation theory with r²SCAN a polar vibration is too near zero in frequency to fix the permittivity, and that vibration is taken as real and very soft. Of three sites it is on the one that is lowest at a charge of 0, by 0.45 and 0.96 eV in PBEsol. Its other charges were started only there, and on another site its levels may differ. Of the four sites that N has, only three were calculated.", "The band edges are HSE06's, by our DFT code, 2.6 eV apart. Aligned by the mean electrostatic potential, HSE06's valence-band top lies 0.50 eV below r²SCAN+rVV10's, and its conduction-band bottom 0.42 eV above r²SCAN+rVV10's, whose gap is 1.63 eV with the supercell's settings. Unless it is said below, a deep level stays put while those edges move, so its depth changes by that edge's shift.", "The defect's levels aren't settled, since at a charge of +2 a run didn't finish or didn't settle.", "The study goes on without counting those runs of the defect, so none of the numbers below is settled. That leaves no calculated state at a charge of +2, though one there may be stable. It may lie far lower, so any formation energy below may be far too high, and any charge beyond those that were calculated is a guess. The states that are counted give no level in the gap.", "At a charge of 0, it has 1 N at 1.66 Å and 1 C at 1.70 Å, where N had 1 C at 1.29 Å and 1 N at 1.34 Å, and lies 0.4 Å off the site.", "Formation energy, not settled: 1.73 eV with the Fermi level in mid-gap (1.73 eV at the valence-band top and 1.73 eV at the conduction-band bottom), with chemical potentials, counted from the elements at 0 K, of −1.57 eV for P and −0.09 eV for N, in equilibrium with elemental C, solid C₃H₆N₆, solid (NH₄)₂S₅ from the Materials Project, solid (NH₄)₂S from OQMD and solid PN₃H₆S from the Materials Project. By these energies the crystal can't form from H₂ and N₂ at 1000 K and 1 bar (−0.71 eV for H and −1.03 eV for N), so, of the growths that its competing phases allow, the one that needs the least of those gases is taken, whether or not it is the best. These energies put the crystal 279 meV per atom above its competing phases of other formulas, so it is taken as level with them, which narrows the chemical potentials' range or fixes them.", "At a charge of +2 at least one starting structure didn't settle, or rearranged the whole cell, and is left out.", "The remaining notes are on the crystal's structure and ground state.", "Its volume ends 8% smaller and its cell's c ends 6% shorter than in the measured structure from which it began."], "on_the_method": {"known_error": "This sort of defect wasn't checked systematically, but donors' levels deeper than 0.1 eV were 0.4 eV from measured ones on average, and anion vacancies' 0.6 eV; formation energies were 0.5 eV off for Schottky and Frenkel pairs, nearly all in halides, and a like calculation of neutral oxygen vacancies was 0.8 eV off."}}, "run_times": {"this_property": ["Our DFT code, r²SCAN single point, 2 runs (76 atoms): 12 s (12 k-points) and 24 s (48 k-points) on 16 vCPUs (AMD EPYC).", "Our DFT code, r²SCAN single point with band energies, 3 runs (76 atoms): from 19 s (12 k-points, bands at 9 k-points) to 30 s (12 k-points, bands at 35 k-points) on 16 vCPUs, summing to 78 s.", "Our DFT code, HSE06 single point (76 atoms, 12 k-points): 3.8 min on 32 vCPUs (Intel Xeon).", "Our DFT code, r²SCAN DFPT Γ-point phonons, permittivity and Born charges with their ground state (76 atoms, 24 k-points, further k-points of its own for the field's response): 14 min on 16 vCPUs (Intel Xeon).", "pydefect, finite-size charge corrections, 11 runs: 2 to 4 s each on 4 vCPUs, summing to 29 s.", "Its runs, timed or not, include those on the perfect crystal, and any on an element, but not those behind its hull of competing phases."]}}